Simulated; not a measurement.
{"formula": "TlCu2O2", "space_group": "Imma", "property": "altermagnetism and spin splitting", "method": {"name": "r²SCAN+U (U = 3 eV on Cu)", "program": "dft", "known_error": "Its classing of a given order agreed with a second analysis for all 137 antiferromagnets in our tests, so it is as sure as the calculated order and structure."}, "notes": ["These values belong to the calculated collinear order, which may well not be the real one, and another order would have others.", "The values leave out spin–orbit coupling.", "The remaining notes are on the crystal's structure and ground state.", "A non-collinear magnetic order, of which none was calculated, may be lower.", "In our tests on ten oxides and oxychlorides of divalent Cu, the gap in r²SCAN with a U missed measured ones by 0.4 eV on average, and was from 1.0 too narrow to 0.4 too wide.", "r²SCAN+U can choose the wrong magnetic order, or give one to a crystal that really has none.", "Where Cu is beyond divalent, the gap and the moments can be false: r²SCAN with a U gave both to LaCuO₃, whose films are paramagnetic metals (Wang et al., arXiv:2504.07369, 2025)."], "structure": {"cell": {"a": 5.5, "b": 6.05, "c": 9.057}, "sites": [["Tl", "4e", 0, 0.25, 0.6089], ["Cu", "4a", 0, 0, 0], ["Cu", "4c", 0.25, 0.25, 0.25], ["O", "8h", 0, 0.0319, 0.2021]], "relaxed_in": "r²SCAN+U (U = 3 eV on Cu)", "starting_structure": "a measured one from the Crystallography Open Database"}, "values": {"is_altermagnet": false, "largest_spin_moment_within_a_sphere_μB": 0.62, "best_other_order_less_best_altermagnet_meV_per_magnetic_atom": -17}, "ground_state": {"method": "r²SCAN+U", "program": "dft", "energy_above_hull_meV_per_atom": 0, "magnetic_order": "antiferromagnetic"}, "notes_on_the_results": {"notes": ["In the calculated order, spins are parallel out to 2.75 Å, and opposed in half of the Cu2–Cu2 pairs at 5.45 Å and in none at 5.50 Å. An element's sites are numbered as they come in the structure. The real crystal's pattern can be another.", "It isn't an altermagnet, since a translation takes one spin's atoms to the other's, which makes the two spins' bands the same at every k-point. Of the orders that were searched, the best altermagnet lies 17 meV per magnetic atom higher. That compares the best order of each sort on the structure and k-points of the search's rougher runs, and so leaves out what each gains by relaxing."]}}